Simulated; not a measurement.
{"material": "amorphous SiO₂/largely crystalline HfO₂ with an oxide layer of 75% Po and 25% Ta", "family": "dipole layers between amorphous silica and largely crystalline hafnia", "design": {"dopant": "Po", "codopant": "Ta", "share": 25}, "added_cations_1e14_per_cm2": {"Po": 5.44, "Ta": 1.81}, "method": "Learned potentials made this structure. NEP89 quenched the two films, and PET-MAD relaxed them, and then, with every mass set to 25 u, melted the middle of the stack at 5000 K, held it at 3200 K for 4.5 ps, cooled it to 1400 K in 9 ps and then to 100 K, and relaxed it. r²SCAN at 500 eV (PAW, Γ point, dipole correction) then relaxed it for up to 12 steps, towards 0.12 eV/Å. Atoms tagged 0 stayed where the potentials put them, and those tagged 2 moved as one body. The undoped stacks' and crystalline oxides' values were calculated beforehand in the DFT code, with the same PAW files. A threshold shift is the vacuum step of a blank, which is the same stack with a layer of HfO₂, less this stack's.", "check_against_measurements": "This method missed its check: for six elements, differences between mean shifts were 0.32 V off, where 0.25 was allowed and predicting no change gives 0.44. That supports a large change's direction, and not its size. The other quantities are unchecked. No measured shift was compared for Po.", "limits": "There is no silicon channel, gate metal or fixed charge, and the layer was put at the interface by hand. The potentials have no explicit long-range electrostatics. PET-MAD's energies favour large dipoles more than r²SCAN's do, so it probably exaggerates differences between layers. The slab's free faces can set its gap. The melt's height is fixed by an assumed volume for each oxide, which the added thickness mostly repeats.", "note": "This is one small glass. Its step scatters from glass to glass by 0.6 to 1.2 V, depending on the layer, so only the mean of many is a prediction. A state's shares are as the DFT code divides it among the atoms, and another division would give other shares.", "zero_of_the_shifts": "The blank only adds HfO₂ to HfO₂, which should shift nothing, yet its vacuum step lies 0.26 ± 0.05 V from that of the stack with no layer, for an unknown cause. So the zero of these shifts is unsure by about that much, and those from the blank were mostly more negative than the measured ones.", "threshold_shift_of_all_cells_V": {"mean": -0.857, "standard_error": 0.063, "cells": 126, "mean_from_the_stack_with_no_layer": -0.587}, "r2SCAN": {"vacuum_step_hafnia_less_silica_eV": 0.41, "slab_gap_eV": 1.623, "highest_filled_state_shares": {"O": 0.96, "Si": 0.0, "Hf": 0.04, "Po": 0.0, "Ta": 0.0}, "lowest_empty_state_shares": {"O": 0.43, "Si": 0.05, "Hf": 0.0, "Po": 0.49, "Ta": 0.03}, "threshold_shift_V": -2.055, "largest_force_left_eV_per_angstrom": 0.057, "dopants": {"Po": {"effective_coordination_number": 4.01, "oxygen_bond_angstrom": 2.118, "share_of_its_oxygens_on_Si": 0.32, "share_of_its_oxygens_on_Hf": 0.55}, "Ta": {"effective_coordination_number": 4.87, "oxygen_bond_angstrom": 1.953, "share_of_its_oxygens_on_Si": 0.33, "share_of_its_oxygens_on_Hf": 0.33}}, "Si_O_Si_bridges": 40, "oxygens_on_one_Si": 16, "O_O_bonds": 0}, "structure_from_the_learned_potentials": {"cell_angstrom": [10.5, 10.5, 30.0], "elements": "O O O O O O Si Si Si O O O Si O Si Si Si Si O O O O O Si O O O Si O O Si O O O Si O O O Si O O Si O O O O O Si Si O Si O O O O O Si O O Si O Si O Si Si Si O O Si O O O O Hf Hf O Hf Hf O O Hf O O O Hf O O O O O O O Hf O Hf O O O O O Hf Hf O O O Hf Hf Hf O Hf O Hf O O O Hf O Hf O O O O O Hf O O O O O Hf O O Hf O Hf O O O Hf O O Hf Hf O O O O O O Po Po O Po O O Ta Po O O O O O Ta Po O O Po O O", "tags": "1100110000001101000110000111010110110110110000010000101110000101010101111222211212222121212221212122212221121111211212122121111222121111111122121111111111111111111111111", "positions_angstrom": [[2.664, 1.958, 16.523], [6.594, 3.606, 9.985], [2.245, 6.961, 6.143], [9.739, 0.756, 5.356], [1.908, 0.751, 11.071], [7.176, 8.546, 10.248], [4.377, 3.445, 6.924], [8.325, 4.834, 6.704], [2.793, 5.748, 7.071], [3.972, 4.904, 6.292], [1.731, 2.239, 8.994], [9.006, 8.667, 5.684], [6.324, 0.565, 12.159], [8.715, 7.364, 16.748], [6.05, 4.673, 8.932], [0.715, 4.847, 14.248], [5.438, 9.182, 6.76], [8.047, 7.608, 6.481], [8.058, 1.578, 7.127], [4.228, 1.963, 10.312], [3.394, 5.71, 11.025], [2.16, 9.079, 7.893], [0.265, 2.458, 6.933], [9.608, 6.411, 8.715], [4.755, 3.789, 8.484], [7.096, 3.605, 13.553], [4.945, 10.033, 17.522], [1.453, 0.238, 12.559], [3.973, 8.956, 6.085], [8.369, 7.107, 20.012], [6.451, 1.424, 7.004], [9.91, 3.868, 13.873], [7.332, 10.256, 19.154], [10.213, 9.863, 7.563], [8.455, 3.326, 14.445], [2.289, 3.364, 11.258], [1.187, 9.284, 5.486], [5.631, 6.055, 9.578], [5.811, 2.146, 9.902], [9.506, 5.06, 7.817], [9.323, 6.511, 10.333], [6.867, 1.256, 18.843], [5.422, 9.258, 8.403], [1.712, 4.614, 7.543], [3.032, 2.526, 6.81], [6.487, 8.022, 6.354], [5.645, 2.652, 6.292], [4.092, 6.535, 9.826], [9.346, 2.083, 6.267], [3.34, 6.514, 8.384], [2.411, 8.58, 6.357], [6.914, 4.845, 7.551], [6.146, 7.096, 17.13], [8.411, 7.38, 8.09], [0.121, 9.295, 10.036], [10.384, 10.17, 12.693], [2.587, 2.048, 10.382], [0.404, 7.352, 8.486], [8.251, 6.157, 5.767], [1.647, 2.975, 7.565], [6.047, 0.08, 6.201], [3.004, 4.522, 12.095], [5.942, 1.275, 8.537], [5.515, 3.166, 13.699], [10.173, 9.781, 5.942], [5.617, 9.022, 10.028], [8.738, 3.546, 5.783], [5.341, 10.019, 11.327], [0.667, 8.96, 8.507], [5.14, 3.33, 15.282], [1.84, 5.13, 13.057], [0.021, 0.017, 15.386], [3.696, 5.635, 19.693], [2.106, 4.48, 23.112], [9.104, 4.474, 23.118], [0.355, 0.339, 22.82], [0.36, 7.064, 24.213], [3.31, 4.031, 16.656], [5.695, 4.305, 20.964], [7.358, 5.589, 22.833], [0.526, 8.949, 20.374], [7.358, 0.34, 22.827], [5.609, 5.92, 24.644], [0.339, 3.06, 22.629], [3.856, 1.811, 24.213], [0.176, 8.312, 18.593], [2.105, 0.671, 24.63], [2.347, 6.199, 17.509], [5.603, 3.108, 24.597], [2.366, 9.635, 20.956], [2.115, 8.364, 24.576], [3.874, 8.313, 22.624], [0.351, 1.812, 24.212], [7.485, 4.863, 18.316], [3.864, 7.066, 24.212], [8.886, 4.372, 20.995], [9.11, 8.361, 24.59], [6.951, 6.093, 14.907], [2.11, 5.924, 24.636], [2.098, 3.11, 24.579], [5.61, 9.725, 23.108], [1.612, 5.382, 19.509], [9.106, 0.666, 24.638], [3.859, 0.34, 22.818], [5.614, 8.362, 24.588], [7.301, 8.699, 20.474], [1.048, 1.861, 15.426], [5.609, 4.475, 23.12], [5.386, 9.532, 20.964], [4.085, 3.559, 20.023], [4.929, 3.956, 17.9], [7.315, 5.473, 20.277], [5.601, 0.665, 24.636], [3.911, 8.35, 19.05], [7.579, 10.314, 12.804], [7.354, 1.812, 24.22], [2.417, 3.704, 18.42], [9.105, 9.725, 23.111], [8.697, 8.368, 14.19], [9.113, 5.918, 24.642], [3.864, 3.061, 22.631], [5.336, 8.711, 14.77], [3.862, 5.588, 22.828], [3.931, 10.467, 19.604], [5.914, 6.982, 20.629], [1.697, 7.098, 20.519], [0.257, 0.692, 19.802], [9.097, 3.109, 24.596], [7.352, 3.058, 22.635], [2.108, 9.729, 23.104], [9.135, 9.508, 21.058], [0.356, 5.586, 22.827], [3.915, 7.368, 20.716], [3.004, 1.779, 20.026], [1.566, 1.721, 18.574], [8.141, 2.322, 19.155], [1.606, 1.481, 13.558], [0.123, 6.165, 14.87], [9.233, 3.782, 17.869], [4.368, 5.679, 15.98], [0.354, 8.311, 22.627], [7.362, 7.065, 24.219], [6.272, 4.959, 16.62], [7.364, 8.31, 22.63], [5.497, 1.55, 13.214], [2.377, 10.472, 18.324], [2.548, 9.583, 12.921], [8.684, 1.711, 14.467], [2.222, 4.229, 21.018], [3.996, 7.589, 17.008], [5.699, 0.479, 15.971], [7.492, 9.909, 15.691], [9.555, 2.142, 20.801], [4.397, 4.011, 12.816], [0.109, 3.277, 19.462], [7.383, 7.748, 15.553], [9.043, 8.462, 11.153], [10.448, 2.362, 17.061], [5.438, 1.605, 19.552], [6.79, 1.641, 17.238], [4.359, 8.022, 10.382], [6.838, 1.481, 10.958], [9.043, 10.28, 14.288], [3.766, 8.091, 13.547], [10.439, 5.445, 17.948], [2.62, 7.809, 15.1], [0.326, 7.231, 16.821], [8.186, 3.897, 15.984], [1.593, 3.93, 15.292]]}, "structure_after_r2SCAN": {"cell_angstrom": [10.5, 10.5, 30.0], "elements": "O O O O O O Si Si Si O O O Si O Si Si Si Si O O O O O Si O O O Si O O Si O O O Si O O O Si O O Si O O O O O Si Si O Si O O O O O Si O O Si O Si O Si Si Si O O Si O O O O Hf Hf O Hf Hf O O Hf O O O Hf O O O O O O O Hf O Hf O O O O O Hf Hf O O O Hf Hf Hf O Hf O Hf O O O Hf O Hf O O O O O Hf O O O O O Hf O O Hf O Hf O O O Hf O O Hf Hf O O O O O O Po Po O Po O O Ta Po O O O O O Ta Po O O Po O O", "tags": "1100110000001101000110000111010110110110110000010000101110000101010101111222211212222121212221212122212221121111211212122121111222121111111122121111111111111111111111111", "positions_angstrom": [[2.905, 1.786, 16.318], [6.575, 3.614, 9.998], [2.245, 6.961, 6.143], [9.739, 0.756, 5.356], [1.988, 0.584, 10.958], [7.186, 8.492, 10.236], [4.377, 3.445, 6.924], [8.325, 4.834, 6.704], [2.793, 5.748, 7.071], [3.972, 4.904, 6.292], [1.731, 2.239, 8.994], [9.006, 8.667, 5.684], [6.422, 0.484, 12.052], [8.804, 7.248, 16.464], [6.05, 4.673, 8.932], [0.837, 4.681, 14.098], [5.438, 9.182, 6.76], [8.047, 7.608, 6.481], [8.058, 1.578, 7.127], [4.242, 1.946, 10.288], [3.47, 5.558, 10.925], [2.16, 9.079, 7.893], [0.265, 2.458, 6.933], [9.608, 6.411, 8.715], [4.755, 3.789, 8.484], [7.236, 3.485, 13.358], [5.119, 9.768, 17.337], [1.563, -0.055, 12.413], [3.973, 8.956, 6.085], [8.525, 6.979, 19.722], [6.451, 1.424, 7.004], [10.012, 3.791, 13.624], [7.509, 10.091, 18.899], [10.213, 9.863, 7.563], [8.598, 3.209, 14.244], [2.297, 3.206, 11.327], [1.187, 9.284, 5.486], [5.663, 6.078, 9.523], [5.824, 2.137, 9.898], [9.506, 5.06, 7.817], [9.33, 6.46, 10.321], [7.048, 1.099, 18.634], [5.422, 9.258, 8.403], [1.712, 4.614, 7.543], [3.032, 2.526, 6.81], [6.487, 8.022, 6.354], [5.645, 2.652, 6.292], [4.121, 6.508, 9.802], [9.346, 2.083, 6.267], [3.34, 6.514, 8.384], [2.411, 8.58, 6.357], [6.914, 4.845, 7.551], [6.261, 6.929, 16.928], [8.411, 7.38, 8.09], [0.064, 9.288, 10.007], [10.45, 10.032, 12.586], [2.602, 1.951, 10.361], [0.404, 7.352, 8.486], [8.251, 6.157, 5.767], [1.647, 2.975, 7.565], [6.047, 0.08, 6.201], [3.12, 4.391, 12.017], [5.942, 1.275, 8.537], [5.665, 3.052, 13.561], [10.173, 9.781, 5.942], [5.634, 8.97, 10.012], [8.738, 3.546, 5.783], [5.372, 10.019, 11.242], [0.667, 8.96, 8.507], [5.308, 3.21, 15.133], [2.021, 5.086, 12.992], [0.08, -0.176, 15.279], [3.861, 5.501, 19.429], [2.297, 4.351, 22.893], [9.294, 4.345, 22.899], [0.545, 0.21, 22.601], [0.55, 6.934, 23.994], [3.463, 3.881, 16.456], [5.871, 4.178, 20.737], [7.548, 5.46, 22.614], [0.704, 8.828, 20.19], [7.548, 0.211, 22.608], [5.799, 5.791, 24.425], [0.529, 2.931, 22.41], [4.046, 1.682, 23.994], [0.357, 8.239, 18.388], [2.295, 0.542, 24.411], [2.404, 6.12, 17.36], [5.794, 2.979, 24.378], [2.538, 9.523, 20.76], [2.305, 8.234, 24.357], [4.064, 8.184, 22.405], [0.541, 1.683, 23.993], [7.637, 4.693, 18.111], [4.055, 6.937, 23.993], [9.072, 4.239, 20.762], [9.301, 8.232, 24.371], [7.02, 5.947, 14.671], [2.301, 5.795, 24.417], [2.288, 2.981, 24.36], [5.8, 9.596, 22.889], [1.746, 5.253, 19.292], [9.297, 0.536, 24.419], [4.049, 0.211, 22.599], [5.805, 8.233, 24.369], [7.489, 8.563, 20.256], [1.265, 1.617, 15.303], [5.8, 4.346, 22.902], [5.578, 9.417, 20.742], [4.238, 3.448, 19.86], [5.07, 3.843, 17.672], [7.498, 5.344, 20.08], [5.791, 0.536, 24.416], [4.02, 8.212, 18.919], [7.707, 10.198, 12.584], [7.544, 1.683, 24.001], [2.559, 3.566, 18.202], [9.296, 9.596, 22.892], [8.732, 8.228, 13.902], [9.303, 5.789, 24.423], [4.054, 2.932, 22.412], [5.336, 8.513, 14.534], [4.052, 5.458, 22.609], [4.104, 10.334, 19.482], [6.084, 6.85, 20.44], [1.854, 6.956, 20.312], [0.445, 0.58, 19.669], [9.287, 2.98, 24.376], [7.542, 2.929, 22.416], [2.298, 9.6, 22.885], [9.309, 9.386, 20.832], [0.546, 5.457, 22.608], [4.093, 7.171, 20.561], [3.181, 1.651, 19.857], [1.743, 1.575, 18.443], [8.324, 2.145, 18.952], [1.89, 1.074, 13.5], [0.333, 6.007, 14.759], [9.377, 3.598, 17.693], [4.415, 5.567, 15.748], [0.544, 8.182, 22.408], [7.552, 6.936, 24.0], [6.403, 4.838, 16.436], [7.554, 8.181, 22.41], [5.626, 1.427, 13.155], [2.583, 10.352, 18.129], [2.498, 9.111, 12.589], [8.832, 1.592, 14.26], [2.408, 4.112, 20.796], [4.111, 7.466, 16.958], [5.748, 0.338, 15.841], [7.521, 9.773, 15.449], [9.736, 2.037, 20.633], [4.537, 3.885, 12.681], [0.276, 3.139, 19.265], [7.433, 7.602, 15.32], [9.035, 8.404, 11.164], [10.624, 2.187, 16.872], [5.62, 1.45, 19.332], [6.907, 1.475, 17.019], [4.376, 7.974, 10.399], [6.897, 1.473, 10.897], [9.127, 10.158, 14.166], [3.656, 7.776, 13.608], [10.533, 5.293, 17.785], [2.615, 8.053, 15.23], [0.418, 7.091, 16.687], [8.341, 3.76, 15.78], [1.7, 3.676, 15.069]]}, "run_times": ["melt and quench of 2 cells with the learned potential PET-MAD, 64 runs (169 atoms): 2,143 to 4,948 s each on 4 vCPUs (AMD EPYC, Intel Xeon).", "r²SCAN relaxation, 128 runs (169 atoms): 543 to 2,041 s each on 16 vCPUs (AMD EPYC, Intel Xeon).", "HSE06 single point, 4 runs (169 atoms): 779 to 1,603 s each on 16 vCPUs (AMD EPYC)."]}